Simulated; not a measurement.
{"formula": "LaIn2GaI6", "space_group": "R3", "property": "Bader charges", "method": {"name": "r²SCAN+rVV10, with Bader's analysis of the density", "program": "our DFT code", "known_error": "In our tests on over 100 crystals, our DFT code's and VASP's mean charges of an element differed by 0.01 e in the median, and by about 0.3 e at most, in perchlorates, where our DFT code's match a calculation with all the electrons."}, "notes": ["A Bader charge is not an oxidation state: in a salt it's usually smaller, and in an alloy it also counts how the atoms share the space.", "Our own script averages the atoms' charges, and gives any maximum of the density on a bond between two like atoms of a non-metal or metalloid to those atoms.", "The values leave out spin–orbit coupling.", "The remaining notes are on the crystal's structure and ground state.", "The gap of a halide in r²SCAN+rVV10 is typically 25 to 35% too narrow, by our tests."], "structure": {"cell": {"a": 8.543, "c": 20.984}, "sites": [["La", "3a", 0, 0, 0], ["In", "3a", 0, 0, 0.2086], ["In", "3a", 0, 0, 0.6978], ["Ga", "3a", 0, 0, 0.4937], ["I", "9b", 0.0078, 0.3946, 0.2554], ["I", "9b", 0.0291, 0.6411, 0.7605]], "relaxed_in": "r²SCAN+rVV10", "starting_structure": "a calculated one from the Alexandria database"}, "values": {"mean_charges_e": {"La": 1.86, "In": 0.66, "Ga": 0.59, "I": -0.63}, "mean_basin_volumes_Å3": {"La": 23.3, "In": 34.0, "Ga": 24.5, "I": 52.7}}, "ground_state": {"method": "r²SCAN+rVV10", "program": "our DFT code", "energy_above_hull_meV_per_atom": 103, "magnetic_order": "none"}, "notes_on_the_results": {"notes": ["The basins leave out 2% of the cell, where the density is under 0.001 electrons per bohr³."]}, "run_times": {"this_property": ["Our DFT code, r²SCAN+rVV10 single point with Bader charges (10 atoms, 98 k-points): 74 s on 4 vCPUs (Intel Xeon)."]}}